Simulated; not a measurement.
{"formula": "InPo", "space_group": "R3m", "property": "one free layer's structure and bands, and the energy to peel it off the crystal", "method": {"name": "r²SCAN+rVV10, with HSE06 for the gap that is marked so", "program": "dft", "known_error": "In our tests its exfoliation energies lay within the wide scatter of measurements for three crystals and 35% under the one measurement for a fourth, the gaps of 11 monolayers were on average a fifth narrower than tunnelling spectra give on a substrate (which itself narrows them), and the ionisation energies of three dichalcogenides were within 0.15 eV of the usual values on a substrate, so that with the narrow gaps their affinities came out 0.4 to 0.6 eV too large, while wide-gap BN's ionisation energy was 1.5 eV too small. Those tests were all without HSE06."}, "notes": ["The layer's other figures leave out spin–orbit coupling.", "The layer was relaxed with about 14 Å of vacuum between its images, keeping its symmetry, and wasn't tested for distortions or unstable vibrations. Its cell is converged to about 0.3% by its stress, with any steps made between relaxations in fixed cells.", "The space group and the ground state are the bulk crystal's, as are the sizes of the errors in the later notes, though their warnings about the method hold for the layer too.", "The remaining notes are on the crystal's structure and ground state.", "Nearly all the compounds of Po from which the hull is built are copies of like elements' compounds, so a missing competing phase is likelier than usual."], "caution": "Some of these results are doubtful; see the notes after them.", "structure": {"free_layer": {"layer_group_in_its_standard_setting": "p-6m2", "cell": {"a": 4.405, "b": 4.405, "gamma": 120.0}, "columns": ["element", "x", "y", "height_Å"], "atoms": [["In", 0.6667, 0.3333, -1.389], ["In", 0.6667, 0.3333, 1.389], ["Po", 0.0, 0.0, -2.841], ["Po", 0.0, 0.0, 2.841]], "relaxed_in": "r²SCAN+rVV10"}, "bulk_crystal": {"cell": {"a": 4.43, "c": 26.796}, "sites": [["In", "3a", 0, 0, 0], ["In", "3a", 0, 0, 0.1038], ["Po", "3a", 0, 0, 0.2796], ["Po", "3a", 0, 0, 0.491]], "relaxed_in": "r²SCAN+rVV10", "starting_structure": "a guess, made by putting other elements into another crystal's structure, with its cell estimated from like compounds, by learned potentials and a fit to DFT's volumes"}}, "values": {"exfoliation_energy_meV_per_Å2": 16.4, "exfoliation_energy_meV_per_atom": 70, "layer_band_gap_eV": 1.41, "layer_gap_is_direct": true, "layer_valence_top_at": "Γ", "layer_conduction_bottom_at": "Γ", "layer_band_gap_hse06_eV": 1.65, "layer_band_gap_with_spin_orbit_eV": 0.75, "layer_ionisation_energy_eV": 5.25, "layer_electron_affinity_eV": 3.84, "layer_magnetic_order": "none", "layer_thickness_between_outermost_nuclei_Å": 5.68, "layer_strain_when_freed_percent": -0.6, "layer_spacing_in_the_crystal_Å": 8.93, "shortest_contact_between_layers_Å": 4.15}, "ground_state": {"method": "r²SCAN+rVV10", "program": "dft", "energy_above_hull_meV_per_atom": 0, "magnetic_order": "none"}, "notes_on_the_results": {"notes": ["Where the edges lie is less sure than the gap, since other valleys may come close.", "In HSE06, by the DFT code, at the same positions and without spin–orbit coupling, the layer's gap is 1.65 eV, direct or nearly so. The crystal's gap in HSE06 is 0.06 eV.", "In the DFT code's r²SCAN+rVV10, the layer's gap is 0.75 eV with spin–orbit coupling and 1.41 eV without.", "The shortest contact between the crystal's layers is Po–Po, which may be partly a chemical bond, unlike those in the van der Waals crystals of our tests.", "The remaining notes are on the crystal's structure and ground state.", "The ground state's bands, in r²SCAN+rVV10, touch or overlap only slightly, and that functional can close a real gap."]}, "run_times": {"this_property": ["r²SCAN+rVV10 single point, 4 runs (4 atoms): from 16 s (25 k-points, cell with vacuum) to 1.8 min (1,352 k-points) on 4 vCPUs (Intel Xeon), summing to 2.8 min.", "r²SCAN+rVV10 single point (4 atoms, 1,352 k-points): 21 s on 16 vCPUs (AMD EPYC).", "r²SCAN+rVV10 relaxation in a fixed cell, 3 runs (4 atoms, 169 k-points, cell with vacuum): from 67 s (3 steps) to 1.8 min (5 steps) on 4 vCPUs (Intel Xeon), summing to 4.0 min.", "r²SCAN+rVV10 single point with band energies, 4 runs (4 atoms, 25 k-points, cell with vacuum): from 18 s (bands at 15 k-points) to 34 s (bands at 46 k-points) on 4 vCPUs (Intel Xeon), summing to 1.8 min.", "HSE06 single point (4 atoms, 72 k-points, cell with vacuum): 17 s on 16 vCPUs (AMD EPYC).", "HSE06 single point with band energies, 3 runs (4 atoms, 100 k-points, bands at 3 k-points): 31 to 34 s each on 16 vCPUs (AMD EPYC), summing to 99 s.", "r²SCAN+rVV10+SOC single point with band energies (4 atoms, 25 k-points, bands at 9 k-points, cell with vacuum): 44 s on 4 vCPUs (Intel Xeon).", "r²SCAN+rVV10+SOC single point with band energies (4 atoms, 25 k-points, with a search for the band edges over many further k-points, cell with vacuum): 30 s on 16 vCPUs (AMD EPYC).", "Together these used 82 vCPU-minutes."]}}